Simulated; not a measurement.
{"formula": "K6SrBr8", "space_group": "Fm-3m", "property": "relaxed structure and formation energy", "method": {"name": "r²SCAN+rVV10", "program": "dft"}, "notes": ["A learned potential took the relaxation's first steps, and DFT finished it. No distortion of lower symmetry was looked for, except any that an order of spins or orbitals brings, so the crystal may be unstable against one.", "The hull is built from a list of measured and predicted phases of these elements, in the same method. Most of those were relaxed by a learned potential and then loosely by DFT, which in a few left the potential's cell as it was.", "A label such as Br1 counts that element's sites, in the structure's order.", "The formation energy is relative to bcc K, fcc Sr (ferromagnetic in r²SCAN+rVV10, unlike the real metal; the moments lower that metal by about 8 meV per Sr atom) and solid Br₂.", "Our list of phases has no other structure of this formula, so none was compared.", "The gap of a halide in r²SCAN+rVV10 is typically 25 to 35% too narrow, by our tests."], "values": {"formation_energy_eV_per_atom": -2.057, "energy_above_hull_meV_per_atom": 17, "cohesive_energy_eV_per_atom": 3.35, "band_gap_eV": 5.17, "gap_is_direct": true, "least_direct_gap_eV": 5.17, "density_g_per_cm3": 2.86, "volume_Å3_per_atom": 37.23, "magnetic_order": "none", "dimensions_of_bonding": 3, "is_polar": false, "nearest_neighbours_Å": {"Sr–Br": 3.04, "K–Br": 3.27}, "neighbours": {"K": "6 Br (2 at 3.27 and 4 at 3.28 Å) [KBr₆ octahedron, angles 82 to 98°]", "Sr": "6 Br at 3.04 Å [SrBr₆ octahedron]", "Br1": "6 K at 3.27 Å", "Br2": "1 Sr at 3.04 Å and 4 K at 3.28 Å"}, "lowest_mixture_of_other_formulas": [{"formula": "KBr", "space_group": "Fm-3m", "share_of_atoms": 0.733, "formation_energy_eV_per_atom": -1.979, "structure_is_from": "the Materials Project"}, {"formula": "KSr2Br5", "space_group": "P2_1/c", "share_of_atoms": 0.267, "formation_energy_eV_per_atom": -2.334, "structure_is_from": "the Materials Project"}], "energy_above_that_mixture_meV_per_atom": 17}, "structure": {"cell": {"a": 13.072}, "sites": [["K", "24d", 0, 0.25, 0.25], ["Sr", "4a", 0, 0, 0], ["Br", "8c", 0.25, 0.25, 0.25], ["Br", "24e", 0.2326, 0, 0]], "relaxed_in": "r²SCAN+rVV10", "before_relaxation": {"source": "a calculated one from the Alexandria database", "space_group": "Fm-3m", "cell": {"a": 13.374}, "sites": [["K", "24d", 0, 0.25, 0.25], ["Sr", "4a", 0, 0, 0], ["Br", "8c", 0.25, 0.25, 0.25], ["Br", "24e", 0.2295, 0, 0]]}}, "notes_on_the_results": {"notes": ["The relaxed crystal is itself among the listed phases, one from Alexandria.", "No moments survive from a start with parallel spins.", "The band gap is direct, at Γ."], "on_the_method": {"known_error": "On compounds with a large volume per atom in our tests, it missed measured formation enthalpies by 0.06 eV per atom and volumes by 1.7% on average. Its competing phases and elements may have used any of our builds. Put on one zero, their energies agreed within 0.13 meV per atom in nine of ten, but about one magnetic run in fifty ended in another state."}}, "run_times": {"relaxation_and_ground_state": ["The learned potential PET-MAD, first guess at the structure, which DFT may not use (15 atoms): 10 s on 4 vCPUs (Intel Xeon).", "r²SCAN+rVV10 single point (15 atoms, 16 k-points, spin-polarised): 11 s on 4 vCPUs (AMD EPYC).", "r²SCAN+rVV10 relaxation (15 atoms, 16 k-points, 6 steps): 11 s on 4 vCPUs (AMD EPYC).", "r²SCAN+rVV10 relaxation (15 atoms, 4×4×4 k-mesh, 2 steps): 7 s on 16 vCPUs (AMD EPYC).", "r²SCAN+rVV10 single point with band energies (15 atoms, 16 k-points, bands at 22 k-points): 7 s on 16 vCPUs (AMD EPYC).", "r²SCAN+rVV10 single point with band energies (15 atoms, 16 k-points, bands at 2 k-points): 8 s on 4 vCPUs (AMD EPYC).", "Together these used 6.4 vCPU-minutes."]}}